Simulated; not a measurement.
{"fragment": "SiHF2", "formula": "SiHF2", "face": "Mo₃Si(110)", "about": "Part of a network of reactions for the thermal atomic layer deposition of Mo3Si on itself. The slab was cut from the crystal at rev-vdW-DF2's lattice (a = 4.891 Å), and is 6.7 Å thick, with its lowest 44% of atoms held and Si outermost. In rev-vdW-DF2 it had the lowest surface energy of 15 endings of 5 low-index faces that aren't polar, each in its smallest cell, at chemical potentials midway between those of the film's equilibria with its two neighbouring solids. In rev-vdW-DF2's tests of this slab with Cl, CO and an adatom, a finer k-mesh than the energies' moved an energy of adsorption by up to 0.008 eV (0.5%), a wider cell (where the site was the same) by 0.005 eV (0.3%), and more held layers by 0.05 eV (3.1%), where the percentages are of those energies' mean size.", "method": "Plane-wave PAW DFT. rev-vdW-DF2 made the structures and vibrations, from starts that learned potentials proposed, and r²SCAN+rVV10, optB88-vdW and RPBE are single points on those structures. optB88-vdW is close kin to rev-vdW-DF2, so their agreement shows little, and RPBE has no dispersion, so it binds large fragments too weakly. A star marks what is adsorbed. Each fragment is alone in its cell on a clean face, where a film that grows is crowded and rough. Energies are electronic, with no zero-point energy unless they say so. The slab is Mo48Si24, with its lowest 32 atoms held, in a cell of 1.35 nm² by 22.5 Å, with a dipole correction. Its k-mesh is 2×2 shifted for structures and 3×3 shifted for energies, which are extrapolated from a Gaussian smearing of 0.2 eV. Each energy had a search for lower electronic states. rev-vdW-DF2's also tested for a magnet, and the other methods have spin only where it found one. Free molecules and solids were relaxed in rev-vdW-DF2 too, in cells and meshes of their own, and each method has one cutoff for them and the slab. Atoms count as bonded within 1.22 times the sum of their covalent radii plus 0.1 Å, and hollows of different stacking aren't told apart. Wavenumbers are with the slab held still, so by the reduced mass the stretch of a bond to one of its atoms is too low, by up to about half where that atom is much the lighter.", "search": "The learned potential PET-MAD relaxed 112 starts, which were made by docking it at random sites. It then tried 64 changes to the lowest. Another learned potential relaxed 144 more starts. DFT relaxed 5 of the proposed structures.", "known_errors": ["Against 9 binding energies of H, O and small molecules on Ru, Rh and Ir, derived from measurements, the mean absolute error was 0.33 eV (29% of the mean size) in rev-vdW-DF2, 0.49 (43%) in r²SCAN+rVV10, 0.33 (29%) in optB88-vdW and 0.29 (25%) in RPBE. In rev-vdW-DF2, all of them were too strong. RPBE's error is mostly that of NH₃ and two alkanes, which it binds too weakly or not at all. In rev-vdW-DF2, 7 differences between them of over 0.2 eV (0.61 on average) were 25% off, and 100% had the right sign. So rev-vdW-DF2 missed our pass mark (0.2 eV and 25%, with differences under 50% off and 85% right in sign). Trends between faces are barely tested. No measured case had a halogen, a precursor or a large ligand, or was on Mo or a compound.", "A random 75 early fragments were searched again, about three times as hard and from another seed. In rev-vdW-DF2 that found a state over 0.1 eV lower (3% of a mean formation energy) in 6 of them, by at most 0.8 eV. The larger ones among them had had about 50 to 65 starts on PET-MAD, where later ones have 112."], "first_starts_that_became_something_else_on_PET-MAD": {"SiH* + 2 F*": 1}, "formation_energy_eV": {"reaction": "2 HF(g) + SiH4(g) → SiHF2* + 2.5 H2(g)", "rev-vdW-DF2": -3.48, "r²SCAN+rVV10": -3.66, "optB88-vdW": -3.52, "RPBE": -2.76, "range": "0.90 eV, 27% of their mean size (0.18 eV without RPBE)", "signs": "agree"}, "in_rev-vdW-DF2": {"bonded": "Si to 2 Mo and 2 Si; H to 1 Mo", "bonds_to_the_slab_Å": {"Si2–Mo(s)": [2.5, 2.79], "Si2–Si(s)": [2.77, 2.77], "H3–Mo(s)": [1.83]}, "own_bonds_Å": {"F1–Si2": 1.62, "Si2–H3": 1.71, "Si2–F4": 1.62}, "bader_charge_e": -0.41, "bader_charges_e": {"F1": -0.85, "Si2": 1.85, "H3": -0.55, "F4": -0.86}, "work_function_eV": {"clean": 4.7, "with_it": 5.23}, "d_band_centre_of_the_bonded_atoms_when_clean_eV": -0.28, "largest_move_of_a_slab_atom_Å": 0.17, "wavenumbers_cm-1": "76 96 114 179 187 269 363 677 786 804 1166 1527", "poses_and_their_eV_above_it_on_the_structures_mesh": [["Si to 2 Mo and 2 Si; H to 1 Mo", 0.0], ["Si to 3 Mo and 1 Si; H to 1 Mo", 0.23], ["Si to 1 Mo and 1 Si; H to 1 Mo", 0.27], ["Si to 1 Mo and 1 Si; H to 1 Mo", 0.29], ["F to 1 Mo; Si to 1 Mo and 1 Si", 0.42]], "structure_Å": "F1 0.00 0.00 2.78; Si2 0.11 -1.22 1.71; H3 -1.57 -1.28 1.41; F4 0.15 -2.47 2.74; Mo(s) -1.69 -1.35 -0.42; Mo(s) 1.37 -1.10 -0.44; Si(s) -0.09 -3.35 -0.06; Si(s) -0.19 0.90 -0.05"}, "run_times": ["a search for a fragment's poses with the learned potential PET-MAD (76 atoms): 439 s on 16 vCPUs (AMD EPYC).", "relaxations with a learned potential, and not DFT (76 atoms): 16 s on one shared H100.", "rev-vdW-DF2 relaxation of a slab, 6 runs (72 to 76 atoms): 31 to 109 s each on 16 vCPUs (AMD EPYC).", "rev-vdW-DF2 single point on a slab, with a search for lower electronic states, 3 runs (72 to 76 atoms): 19 to 346 s each on 16 vCPUs (AMD EPYC).", "r²SCAN+rVV10 single point on a slab, with a search for lower electronic states, 2 runs (72 to 76 atoms): 95 to 202 s each on 16 vCPUs (AMD EPYC).", "optB88-vdW single point on a slab, with a search for lower electronic states, 2 runs (72 to 76 atoms): 30 to 74 s each on 16 vCPUs (AMD EPYC).", "RPBE single point on a slab, with a search for lower electronic states, 2 runs (72 to 76 atoms): 39 to 58 s each on 16 vCPUs (AMD EPYC).", "rev-vdW-DF2 force constants of an adsorbate by finite differences in the DFT code (76 atoms): 386 s on 16 vCPUs (AMD EPYC)."]}